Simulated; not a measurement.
{"formula": "NiPt12Zn3", "space_group": "P4/mmm", "property": "electric field gradients and quadrupole couplings", "method": {"name": "r²SCAN", "program": "our DFT code", "known_error": "These runs use our DFT code's usual PAW data, as the ground state did."}, "notes": ["The gradients are for atoms at rest. Vzz is the tensor's principal value of largest size. A coupling is the size of eQVzz/h, for the isotope's tabulated quadrupole moment Q (Stone, IAEA, INDC(NDS)-0833, 2021). A site's number counts its element's sites in the structure's order.", "Spin–orbit coupling is left out, which can move the gradients at and beside Pt. In our tests it moved some heavy elements' by next to nothing, and Bi's in Bi₂Se₃ by over half.", "The gradients are those of the magnetic state, whose order, uneven filling of the orbitals or slight distortion can give a site a gradient or an asymmetry that the structure's symmetry forbids. Where it makes a site's atoms differ, the largest is given. An NQR line leaves out the hyperfine field of that order, which would split it.", "The remaining notes are on the crystal's structure and ground state.", "r²SCAN can give a metal moments that are too large, or that the real one lacks, and can choose the wrong order."], "caution": "Some of these results are doubtful; see the notes after them.", "values": {"sites": {"Ni": {"Vzz_1e21_V_per_m2": 4.37, "asymmetry": 0.0, "isotope": "61Ni", "quadrupole_coupling_size_MHz": 17.1, "highest_NQR_line_MHz": 8.55}, "Pt1": {"Vzz_1e21_V_per_m2": -3.88, "asymmetry": 0.0, "Vzz_axis": "along c"}, "Pt2": {"Vzz_1e21_V_per_m2": -8.88, "asymmetry": 0.0, "Vzz_axis": "along c"}, "Pt3": {"Vzz_1e21_V_per_m2": -8.31, "asymmetry": 0.0, "Vzz_axis": "along c"}, "Pt4": {"Vzz_1e21_V_per_m2": -6.95, "asymmetry": 0.01, "Vzz_axis": "at right angles to c"}, "Pt5": {"Vzz_1e21_V_per_m2": -8.01, "asymmetry": 0.01, "Vzz_axis": "at right angles to c"}, "Zn1": {"Vzz_1e21_V_per_m2": -0.04, "asymmetry": 0.0, "isotope": "67Zn", "quadrupole_coupling_size_MHz": 0.128, "highest_NQR_line_MHz": 0.038}, "Zn2": {"Vzz_1e21_V_per_m2": -0.03}}}, "structure": {"cell": {"a": 3.886, "c": 15.519}, "sites": [["Ni", "1a", 0, 0, 0], ["Pt", "1c", 0.5, 0.5, 0], ["Pt", "1d", 0.5, 0.5, 0.5], ["Pt", "2h", 0.5, 0.5, 0.2481], ["Pt", "4i", 0, 0.5, 0.1225], ["Pt", "4i", 0, 0.5, 0.3742], ["Zn", "1b", 0, 0, 0.5], ["Zn", "2g", 0, 0, 0.2495]], "relaxed_in": "r²SCAN", "starting_structure": "a calculated one from the Alexandria database"}, "ground_state": {"method": "r²SCAN", "program": "our DFT code", "energy_above_hull_meV_per_atom": 2, "magnetic_order": "antiferromagnetic"}, "notes_on_the_results": {"notes": ["At Pt1, a coarser mesh of k-points changes the gradient by 5%.", "By Löwdin's projections in our DFT code, Pt2's d orbitals hold 9.05 electrons, and dxy + dx²−y² − (dxz + dyz)/2 − dz² is +0.12, with z along the axis of Vzz; Pt3's d orbitals hold 9.06 electrons, and dxy + dx²−y² − (dxz + dyz)/2 − dz² is +0.11, with z along the axis of Vzz; Pt5's d orbitals hold 9.06 electrons, and dxy + dx²−y² − (dxz + dyz)/2 − dz² is +0.12, with z along the axis of Vzz. These counts move charge from anions to cations, so they compare only between sites with like neighbours, and to about 0.03 electron. A positive imbalance makes Vzz more positive, but uneven p orbitals, which aren't counted, often outweigh it.", "The gradient at Pt1, Pt2, Pt3, Pt4 and Pt5 is what is left of large parts that cancel.", "The gradient at Ni is less sure than the known error says. In our repeats of gradients over 0.3 × 10²¹ V/m² that passed our other checks, our DFT code's and VASP's sizes differed by over a quarter at 17 of 48 sites of Ni, against 4% of the sites of most other elements.", "At Ni, Zn1 and Zn2, a coarser mesh of k-points may change the gradient by up to a quarter, or by 0.04 × 10²¹ V/m² where it is small.", "We haven't compared a gradient at Pt1, Pt2, Pt3, Pt4 and Pt5 with measurement, so the known error doesn't cover it.", "At Zn2 the asymmetry comes out as 0.00, and 67Zn's coupling and highest NQR line as 0.102 and 0.031 MHz. Only Vzz is given as a value, and it shows only that the gradient is near zero, since in a metal so small a one may be mostly the k-mesh's noise."]}, "run_times": {"this_property": ["Our DFT code, r²SCAN single point with electric field gradients (32 atoms, 256 k-points, spin-polarised): 82 s on 16 vCPUs (AMD EPYC).", "Our DFT code, r²SCAN single point with electric field gradients on a coarser k-mesh as a check (32 atoms, 128 k-points, spin-polarised): 2.2 min on 16 vCPUs (Intel Xeon).", "Our DFT code, r²SCAN single point (32 atoms, 400 k-points, spin-polarised): 5.3 min on 16 vCPUs (Intel Xeon).", "Together these used 2.4 vCPU-hours."]}}